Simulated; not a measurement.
{"subject": "A step of wet etching: the Si–Si bond of SiH(OH)–SiH₂ in the ring SiH(OH)(SiH₂)₄, attacked in water by F⁻, with 3 further water molecules", "context": "The cluster is a free molecule that stands for one site of amorphous silicon, with no lattice to hold it. The etchant is met in ammonium fluoride and buffered HF. Clusters and etchants are crossed systematically, so this needn't be a workable etch, and one step's rate isn't a film's etch rate.", "cluster_smiles": "O[SiH:1]1[SiH2][SiH2][SiH2][SiH2:2]1", "etchant_smiles": "[F-:3]", "numbered_atoms": "1 is the centre, 2 leaves it, and 3 or an atom like it attacks. Protons on N, O, S and halogens are free to move, so the names are of the starting forms.", "total_charge": -1, "method": {"search": "A learned potential (OrbMol-v2), with a correction for the solvent that we fitted to DFT, searched at random for the complexes, intermediates and saddles, with protons passing directly or by way of the other molecules. It kept only paths on which the named etchant breaks the named bond, though a water may bind the centre too, and which leave the cluster's other bonds whole. So an attack by another of the molecules, on another bond or on a capping group may be faster. Most of that search ran on a quicker network that we taught to copy the potential, which then refined the lowest. All structures are closed shells, so no path by way of radicals, or of the solid's own electrons and holes, was searched.", "structures_and_vibrations": "B3LYP-D4 in PySCF, in a C-PCM continuum of water with SMD's radii (but at least 2 Å for metals), then converged the lowest candidates, followed each saddle downhill to both its ends by relaxations in short steps, and gave the vibrations, by differences of its forces. Its basis is def2-SVP on H to F, and def2-TZVP on heavier atoms without the main groups' f functions, with diffuse functions on N, chalcogens and halogens. Every structure, vibration and energy here is from DFT or beyond. ", "energies": "Final energies are single points by PySCF, in the def2-TZVPD basis with density fitting, in SMD's continuum of water at 25 °C, with SMD18's radii for Br and I and at least 2 Å for each metal. Elements past Kr have def2's scalar-relativistic core potentials, and there is no other relativity, no spin–orbit coupling and no counterpoise correction. The second continuum is C-PCM, with 1.2 times the van der Waals radii (1.32 Å for H, and at least 2.4 Å for metals) and no surface tensions. The values in a vacuum are on the same structures. There most ions with two or more negative charges don't bind their last electrons, which only the basis holds in. CCSD(T) is a composite estimate of its basis limit in a vacuum, with ωB97M-V's solvation energy added: Hartree–Fock in quadruple zeta, MP2's correlation extrapolated from triple and quadruple zeta (both by PySCF), and Psi4's DLPNO-CCSD(T) less its local MP2 in triple zeta, with its normal cut-offs, but for a tight one on pairs and looser ones on triples. The bases are jun-cc-pV(n+d)Z for H, B to F and Al to Cl, cc-pwCVnZ for the d block, and aug-cc-pwCVnZ less its highest diffuse shell for the heavier p block, with core potentials from Cu on. The d block's outer cores and the heavier p block's d shells are correlated, and other cores are frozen. On 14 small reactions of ours, the local approximation was 0.014 eV (0.6% of their mean size) from canonical CCSD(T) on average, and at most 0.04 eV (3%), and bound every complex a little too weakly.", "charges_and_bond_orders": "Charges, Wiberg's bond orders (both in intrinsic atomic orbitals) and frontier levels are ωB97M-V's in SMD. Atoms are numbered by their lines in that point's own structure, and angles are in degrees.", "free_energies": "A free energy adds to each method's energy the zero-point and thermal terms of a rigid rotor and harmonic oscillator, with Grimme's free-rotor entropy for soft modes, at 1 mol/L. Each state is the lowest arrangement that was found for it, with no symmetry number or entropy of conformers, so values are for one bond. Changes of conformer and of hydrogen bonds, the moves of protons away from an intermediate's centre or within the reactants' and products' complexes, and a metal's uptake of water are all taken to be fast.", "barriers_and_rates": "The barrier is the largest rise in free energy along the path, from the separate reactants, their complex, or any intermediate that is reached before that rise's top. B3LYP-D4, with estimated thermal terms, judges which minima off the path are so reached. But where such a minimum seemed deep enough to raise the barrier, and its way in lay within about 30 kJ/mol of that top, ωB97M-V at 25 °C settles it for all methods. Every method's barrier is along the path that is lowest by ωB97M-V, which needn't be its own lowest. Rates are Eyring's, with no tunnelling or recrossing. The continuum is that of pure water at 25 °C at every temperature, which is a rough stand-in for a hot or concentrated bath, and its own entropy is counted in the energy. Bringing molecules together costs a gas's entropy here, so a barrier from the separate reactants probably grows too fast with temperature, by roughly 15 kJ/mol in 100 K, and these rates give no reliable activation energy."}, "known_errors": "These calculations missed their check against measurements, in every method. On 31 measured rates of molecules in water, ωB97M-V's barriers are 13 kJ/mol (17%) off on average, which is over a hundredfold in rate. It orders 49 of 53 clearly different pairs of molecules' rates rightly, but its differences are about as far off as the measured ones are large. Against 19 etch rates of Si, Ge and their compounds, each taken as one site's barrier, it's 27 kJ/mol (30%) off, and orders only 16 of 21 clear pairs rightly, so it doesn't predict selectivities. Its 22 activation energies are 30 kJ/mol (51%) too low on average. No molecule tested an oxidation, fluoride's attack on Si, or any bond of Si or Ge but Si–O, and nothing tested HfO₂, ZrO₂, a low-k film or any III–V compound but AlN. For Si–Si and Si–H bonds, ωB97M-V's barriers are 4 kJ/mol (5%) off on average against five etch rates of silicon, in baths with no oxidant. In our own tests, three new searches in place of the one, with an earlier and less thorough way of following them up, moved 102 barriers by 4 kJ/mol (6%) on average, 13 of them by over 10, and by at most 26. Converging and vibrating the structures again in a triple-zeta basis on every atom moved 21 smaller cases' barriers by 1.2 kJ/mol (1.4%) on average, and by at most 4. The forces leave out the grid's response. Adding it, on a finer grid, moved 34 structures' free energies by 0.3 kJ/mol on average (0.4% of a typical barrier), and by at most 3.", "separate_reactants": {"about": "The zero of every level is the cluster alone at 1 mol/L, and the etchant together with its waters at 1 mol/L, each in the continuum.", "cluster": {"centre": "Si2", "centre's_charge": 0.72, "centre's_neighbours": [{"atoms": "Si2–Si6", "group": "SiH₂(Si), which leaves", "length_ang": 2.358, "bond_order": 0.95, "charge": 0.17}, {"atoms": "Si2–O1", "group": "OH", "length_ang": 1.673, "bond_order": 0.75, "charge": -0.9, "hydrogen_bonds_accepted": 0, "angle_from_the_leaving_atom": 116}, {"atoms": "Si2–Si3", "group": "SiH₂(Si)", "length_ang": 2.361, "bond_order": 0.95, "charge": 0.16, "angle_from_the_leaving_atom": 103}, {"atoms": "Si2–H8", "group": "H", "length_ang": 1.486, "bond_order": 0.93, "charge": -0.14, "angle_from_the_leaving_atom": 109}], "highest_filled_eV": -8.908, "lowest_empty_eV": 0.419}, "etchant_with_its_waters": {"molecules": "F⁻ + 3 H₂O", "highest_filled_eV": -11.043, "imaginary_modes_counted_as_real_per_cm": ["44i"]}}, "mechanism": "associative: the centre takes a new group, and the bond breaks afterwards", "lowest_path_found": [{"point": "the reactants' complex", "molecules": "Si₅H₁₀O + F⁻ + 3 H₂O", "free_energy_at_25_C_kJ_per_mol": {"ωB97M-V": 20.8, "PBE0-D3(BJ)": 24.0, "r²SCAN-D4": 17.5, "LC-ωPBE-D3(BJ)": 26.1, "ωB97M-V in C-PCM": 15.4}, "energy_without_thermal_terms_by_ωB97M-V_kJ_per_mol": -54.8, "centre": "Si2", "centre's_charge": 0.73, "centre's_neighbours": [{"atoms": "Si2–Si6", "group": "SiH₂(Si), which leaves", "length_ang": 2.369, "bond_order": 0.94, "charge": 0.16}, {"atoms": "Si2–O1", "group": "OH", "length_ang": 1.66, "bond_order": 0.78, "charge": -0.95, "hydrogen_bonds_accepted": 0, "angle_from_the_leaving_atom": 113}, {"atoms": "Si2–Si3", "group": "SiH₂(Si)", "length_ang": 2.369, "bond_order": 0.94, "charge": 0.16, "angle_from_the_leaving_atom": 107}, {"atoms": "Si2–H12", "group": "H", "length_ang": 1.491, "bond_order": 0.92, "charge": -0.15, "angle_from_the_leaving_atom": 109}]}, {"point": "saddle 1", "what": "Between the two ends of its descents, Si2–F7 forms.", "unstable_mode_per_cm": "32i", "that_mode_mostly_changes": ["Si2–F7"], "free_energy_at_25_C_kJ_per_mol": {"ωB97M-V": 30.7, "PBE0-D3(BJ)": 38.2, "r²SCAN-D4": 30.9, "LC-ωPBE-D3(BJ)": 41.2, "ωB97M-V in C-PCM": 31.5}, "energy_without_thermal_terms_by_ωB97M-V_kJ_per_mol": -43.8, "centre": "Si2", "centre's_charge": 0.81, "centre's_neighbours": [{"atoms": "Si2–Si6", "group": "SiH₂(Si), which leaves", "length_ang": 2.359, "bond_order": 0.93, "charge": 0.15}, {"atoms": "Si2–O1", "group": "OH", "length_ang": 1.692, "bond_order": 0.72, "charge": -0.91, "hydrogen_bonds_accepted": 0, "angle_from_the_leaving_atom": 125}, {"atoms": "Si2–Si3", "group": "SiH₂(Si)", "length_ang": 2.363, "bond_order": 0.92, "charge": 0.15, "angle_from_the_leaving_atom": 109}, {"atoms": "Si2–F7", "group": "F", "length_ang": 2.022, "bond_order": 0.24, "charge": -0.65, "hydrogen_bonds_accepted": 2, "angle_from_the_leaving_atom": 87}, {"atoms": "Si2–H12", "group": "H", "length_ang": 1.533, "bond_order": 0.8, "charge": -0.26, "angle_from_the_leaving_atom": 95}]}, {"point": "intermediate 1", "what": "an adduct", "molecules": "Si₅H₁₀OF⁻ + 3 H₂O", "free_energy_at_25_C_kJ_per_mol": {"ωB97M-V": 27.0, "PBE0-D3(BJ)": 37.3, "r²SCAN-D4": 30.2, "LC-ωPBE-D3(BJ)": 36.5, "ωB97M-V in C-PCM": 22.0}, "energy_without_thermal_terms_by_ωB97M-V_kJ_per_mol": -47.7, "centre": "Si2", "centre's_charge": 0.77, "centre's_neighbours": [{"atoms": "Si2–Si6", "group": "SiH₂(Si), which leaves", "length_ang": 2.356, "bond_order": 0.94, "charge": 0.18}, {"atoms": "Si2–O1", "group": "OH", "length_ang": 1.794, "bond_order": 0.54, "charge": -0.91, "hydrogen_bonds_accepted": 1, "angle_from_the_leaving_atom": 100}, {"atoms": "Si2–Si3", "group": "SiH₂(Si)", "length_ang": 2.364, "bond_order": 0.93, "charge": 0.15, "angle_from_the_leaving_atom": 110}, {"atoms": "Si2–F7", "group": "F", "length_ang": 1.932, "bond_order": 0.31, "charge": -0.67, "hydrogen_bonds_accepted": 1, "angle_from_the_leaving_atom": 83}, {"atoms": "Si2–H12", "group": "H", "length_ang": 1.484, "bond_order": 0.9, "charge": -0.16, "angle_from_the_leaving_atom": 123}]}, {"point": "saddle 2", "what": "Between the two ends of its descents, Si2–Si6 breaks.", "unstable_mode_per_cm": "97i", "that_mode_mostly_changes": ["Si2–Si6"], "free_energy_at_25_C_kJ_per_mol": {"ωB97M-V": 36.4, "PBE0-D3(BJ)": 43.6, "r²SCAN-D4": 38.2, "LC-ωPBE-D3(BJ)": 61.7, "ωB97M-V in C-PCM": 28.3}, "energy_without_thermal_terms_by_ωB97M-V_kJ_per_mol": -34.9, "centre": "Si2", "centre's_charge": 1.19, "centre's_neighbours": [{"atoms": "Si2–Si6", "group": "SiH₂(Si), which leaves", "length_ang": 3.15, "bond_order": 0.27, "charge": -0.3}, {"atoms": "Si2–O1", "group": "OH", "length_ang": 1.662, "bond_order": 0.74, "charge": -0.9, "hydrogen_bonds_accepted": 1, "angle_from_the_leaving_atom": 93}, {"atoms": "Si2–Si3", "group": "SiH₂(Si)", "length_ang": 2.344, "bond_order": 0.94, "charge": 0.12, "angle_from_the_leaving_atom": 79}, {"atoms": "Si2–F7", "group": "F", "length_ang": 1.673, "bond_order": 0.53, "charge": -0.63, "hydrogen_bonds_accepted": 0, "angle_from_the_leaving_atom": 168}, {"atoms": "Si2–H12", "group": "H", "length_ang": 1.479, "bond_order": 0.86, "charge": -0.19, "angle_from_the_leaving_atom": 71}]}, {"point": "intermediate 2", "what": "an intermediate with the bond broken and a new group on the centre", "molecules": "Si₅H₁₀OF⁻ + 3 H₂O", "free_energy_at_25_C_kJ_per_mol": {"ωB97M-V": 25.0, "PBE0-D3(BJ)": 34.5, "r²SCAN-D4": 26.1, "LC-ωPBE-D3(BJ)": 54.7, "ωB97M-V in C-PCM": 15.0}, "energy_without_thermal_terms_by_ωB97M-V_kJ_per_mol": -43.1, "centre": "Si2", "centre's_charge": 1.29, "centre's_neighbours": [{"atoms": "Si2–Si6", "group": "SiH₂(Si), which leaves", "length_ang": 5.149, "bond_order": 0, "charge": -0.35}, {"atoms": "Si2–O1", "group": "OH", "length_ang": 1.633, "bond_order": 0.81, "charge": -0.9, "hydrogen_bonds_accepted": 1, "angle_from_the_leaving_atom": 58}, {"atoms": "Si2–Si3", "group": "SiH₂(Si)", "length_ang": 2.347, "bond_order": 0.94, "charge": 0.12, "angle_from_the_leaving_atom": 57}, {"atoms": "Si2–F7", "group": "F", "length_ang": 1.64, "bond_order": 0.59, "charge": -0.6, "hydrogen_bonds_accepted": 0, "angle_from_the_leaving_atom": 137}, {"atoms": "Si2–H12", "group": "H", "length_ang": 1.481, "bond_order": 0.89, "charge": -0.19, "angle_from_the_leaving_atom": 118}]}, {"point": "saddle 3", "what": "Between the two ends of its descents, H11 moves from O1 to Si6.", "unstable_mode_per_cm": "896i", "that_mode_mostly_changes": ["O1–H11", "Si6–H11"], "free_energy_at_25_C_kJ_per_mol": {"ωB97M-V": 28.7, "PBE0-D3(BJ)": 32.8, "r²SCAN-D4": 18.5, "LC-ωPBE-D3(BJ)": 50.8, "ωB97M-V in C-PCM": 18.9}, "energy_without_thermal_terms_by_ωB97M-V_kJ_per_mol": -22.5, "centre": "Si2", "centre's_charge": 1.27, "centre's_neighbours": [{"atoms": "Si2–Si6", "group": "SiH₂(Si), which leaves", "length_ang": 4.068, "bond_order": 0, "charge": -0.15}, {"atoms": "Si2–O1", "group": "OH", "length_ang": 1.625, "bond_order": 0.84, "charge": -0.93, "hydrogen_bonds_accepted": 2, "angle_from_the_leaving_atom": 43}, {"atoms": "Si2–Si3", "group": "SiH₂(Si)", "length_ang": 2.353, "bond_order": 0.93, "charge": 0.12, "angle_from_the_leaving_atom": 83}, {"atoms": "Si2–F7", "group": "F", "length_ang": 1.643, "bond_order": 0.59, "charge": -0.6, "hydrogen_bonds_accepted": 0, "angle_from_the_leaving_atom": 93}, {"atoms": "Si2–H12", "group": "H", "length_ang": 1.486, "bond_order": 0.89, "charge": -0.18, "angle_from_the_leaving_atom": 151}], "other_changing_bonds": [{"atoms": "O1–H11", "length_ang": 1.184, "bond_order": 0.44}, {"atoms": "Si6–H11", "length_ang": 1.894, "bond_order": 0.47}], "other_imaginary_modes_counted_as_real_per_cm": ["6i"]}, {"point": "the products' complex", "molecules": "Si₅H₁₀OF⁻ + 3 H₂O", "free_energy_at_25_C_kJ_per_mol": {"ωB97M-V": -66.7, "PBE0-D3(BJ)": -46.4, "r²SCAN-D4": -63.9, "LC-ωPBE-D3(BJ)": -48.1, "ωB97M-V in C-PCM": -70.8}, "energy_without_thermal_terms_by_ωB97M-V_kJ_per_mol": -130.4, "centre": "Si2", "centre's_charge": 1.28, "centre's_neighbours": [{"atoms": "Si2–Si6", "group": "SiH₃(Si), which leaves", "length_ang": 4.146, "bond_order": 0, "charge": 0.39}, {"atoms": "Si2–O1", "group": "O", "length_ang": 1.585, "bond_order": 1.0, "charge": -1.05, "hydrogen_bonds_accepted": 2}, {"atoms": "Si2–Si3", "group": "SiH₂(Si)", "length_ang": 2.359, "bond_order": 0.9, "charge": 0.1}, {"atoms": "Si2–F7", "group": "F", "length_ang": 1.657, "bond_order": 0.56, "charge": -0.61, "hydrogen_bonds_accepted": 0}, {"atoms": "Si2–H12", "group": "H", "length_ang": 1.492, "bond_order": 0.84, "charge": -0.23}]}], "barrier": {"at_25_C_kJ_per_mol": {"ωB97M-V": 36.4, "PBE0-D3(BJ)": 43.6, "r²SCAN-D4": 38.2, "LC-ωPBE-D3(BJ)": 61.7, "ωB97M-V in C-PCM": 31.5}, "range_over_the_methods_kJ_per_mol": 30.2, "that_range_as_percent_of_ωB97M-V's_barrier": 83, "by_ωB97M-V_it_runs": "from the separate reactants to saddle 2", "its_parts_by_ωB97M-V_kJ_per_mol": {"energy_in_a_vacuum": -144.5, "the_continuum": 109.6, "zero_point_energy": 10.6, "thermal_enthalpy": -3.3, "minus_T_times_entropy": 64.0}, "the_same_rise_by_the_structures'_B3LYP-D4_kJ_per_mol": 63.5}, "rates": [{"celsius": 25, "barrier_by_ωB97M-V_kJ_per_mol": 36.4, "log10_of_the_rate_per_second_with_1_mol_per_L_of_etchant": {"ωB97M-V": 6.4, "PBE0-D3(BJ)": 5.2, "r²SCAN-D4": 6.1, "LC-ωPBE-D3(BJ)": 2.0, "ωB97M-V in C-PCM": 7.3}, "log10_of_the_dilute_rate_constant_from_the_separate_reactants_by_ωB97M-V_L_per_mol_s": 6.4}, {"celsius": 80, "barrier_by_ωB97M-V_kJ_per_mol": 47.9, "log10_of_the_rate_per_second_with_1_mol_per_L_of_etchant": {"ωB97M-V": 5.8, "PBE0-D3(BJ)": 4.7, "r²SCAN-D4": 5.5, "LC-ωPBE-D3(BJ)": 2.0, "ωB97M-V in C-PCM": 6.5}}], "net_reaction": {"about": "That bond's reaction with the neutral reagent, between separate molecules in the continuum with no explicit water, each at 1 mol/L but for water, which is pure. Against eight measured equilibria, ωB97M-V's net reactions are 28 kJ/mol (109%) too favourable for the four in which HF replaces a borate's OH, and 6 (47%) off on average for the rest. Against the NBS tables (Wagman et al., J. Phys. Chem. Ref. Data 11, Suppl. 2, 1982), ωB97M-V in SMD hydrates a lone HF 14 kJ/mol (43%) too weakly, and a water 4 kJ/mol (16%) too strongly, which by itself makes the side with HF too high.", "smiles": "F + O[SiH]1[SiH2][SiH2][SiH2][SiH2]1 >> O[SiH](F)[SiH2][SiH2][SiH2][SiH3]", "free_energy_at_25_C_kJ_per_mol": {"ωB97M-V": -123.9, "PBE0-D3(BJ)": -101.9, "r²SCAN-D4": -118.2, "LC-ωPBE-D3(BJ)": -111.5, "CCSD(T)": -115.8, "ωB97M-V in C-PCM": -122.7}, "energy_without_thermal_terms_by_ωB97M-V_kJ_per_mol": -157.0}, "starts_in_the_search": 9164, "series": ["SiH(OH) in a ring of SiH₂, in which what changes is the ring's size", "SiH(OH)–SiH₂ in the ring SiH(OH)(SiH₂)₄ with each etchant"], "structures_ang": {"the separate cluster": ["O -2.512 -1.367 1.590", "Si -0.971 -0.918 1.117", "Si -0.404 -1.498 -1.100", "Si 1.392 -0.067 -1.670", "Si 1.587 1.478 0.109", "Si -0.496 1.389 1.199", "H -3.261 -1.011 1.086", "H -0.074 -1.629 2.065", "H -0.056 -2.937 -1.262", "H -1.563 -1.199 -1.987", "H 1.082 0.646 -2.940", "H 2.658 -0.825 -1.863", "H 1.958 2.842 -0.355", "H 2.640 1.004 1.049", "H -0.473 1.961 2.572", "H -1.506 2.131 0.392"], "the reactants' complex": ["O 0.882 2.728 -0.190", "Si 0.805 1.595 -1.401", "Si -1.407 1.160 -2.128", "Si -1.735 -1.171 -2.153", "Si 0.224 -2.192 -1.327", "Si 1.749 -0.486 -0.771", "F -0.213 1.941 1.953", "O 1.425 0.689 3.531", "O 0.107 -1.725 2.869", "O -1.146 -0.217 0.856", "H 0.456 2.461 0.686", "H 1.586 2.164 -2.536", "H -1.637 1.724 -3.491", "H -2.389 1.817 -1.221", "H -2.914 -1.550 -1.327", "H -2.011 -1.645 -3.541", "H 0.811 -3.076 -2.376", "H -0.078 -3.057 -0.155", "H 3.042 -0.712 -1.481", "H 2.049 -0.492 0.686", "H 2.293 0.700 3.101", "H 0.828 1.210 2.922", "H -0.393 -1.333 2.120", "H 0.638 -0.962 3.188", "H -0.859 0.635 1.289", "H -2.113 -0.206 0.895"], "saddle 1": ["O 3.339 0.389 -0.600", "Si 2.049 -0.162 0.346", "Si 0.491 1.258 1.416", "Si -1.339 -0.144 1.923", "Si -0.405 -2.301 2.040", "Si 1.193 -2.359 0.304", "F 0.952 0.180 -1.318", "O 0.372 2.577 -2.462", "O -2.374 2.115 -1.819", "O -1.506 -0.486 -2.034", "H 3.063 0.623 -1.499", "H 2.940 -0.400 1.571", "H 0.027 2.430 0.622", "H 1.016 1.797 2.707", "H -2.324 -0.112 0.805", "H -2.071 0.234 3.166", "H -1.424 -3.388 1.971", "H 0.294 -2.436 3.350", "H 2.219 -3.399 0.618", "H 0.514 -2.788 -0.952", "H -0.591 2.572 -2.278", "H 0.675 1.737 -2.051", "H -2.487 2.316 -0.877", "H -2.157 1.151 -1.846", "H -1.885 -1.085 -1.374", "H -0.580 -0.318 -1.728"], "intermediate 1": ["O 0.967 -1.184 1.730", "Si -0.389 -0.590 0.718", "Si 0.882 0.693 -0.806", "Si 1.113 -0.747 -2.661", "Si -0.774 -2.150 -2.606", "Si -1.056 -2.603 -0.311", "F -1.909 0.119 -0.241", "O 1.832 1.043 3.001", "O -2.216 2.565 0.742", "O 0.155 3.178 2.184", "H 1.669 -1.660 1.261", "H -1.049 -0.034 1.925", "H 0.215 1.947 -1.256", "H 2.244 1.070 -0.323", "H 1.299 -0.056 -3.969", "H 2.314 -1.609 -2.449", "H -0.599 -3.365 -3.453", "H -1.959 -1.415 -3.132", "H -0.217 -3.786 0.049", "H -2.472 -2.977 -0.026", "H 1.588 0.192 2.546", "H 2.705 1.271 2.646", "H -2.147 1.670 0.327", "H -2.231 3.183 -0.003", "H 0.668 2.374 2.419", "H -0.635 2.871 1.688"], "saddle 2": ["O -1.385 -0.961 1.467", "Si -1.179 0.614 0.978", "Si 0.981 1.225 0.304", "Si 0.920 2.714 -1.522", "Si -1.032 2.109 -2.683", "Si -1.245 -0.158 -2.075", "F -1.298 1.307 2.496", "O -0.340 -2.911 -0.099", "O 0.483 -1.686 3.405", "O 2.004 -2.714 1.349", "H -1.099 -1.686 0.851", "H -2.364 1.237 0.350", "H 1.724 -0.007 -0.078", "H 1.734 1.823 1.453", "H 0.969 4.122 -1.031", "H 2.153 2.506 -2.339", "H -0.952 2.561 -4.109", "H -2.121 2.937 -2.075", "H -2.570 -0.530 -2.721", "H -0.301 -0.755 -3.109", "H -0.272 -2.306 -0.862", "H 0.551 -2.882 0.331", "H 0.827 -0.877 3.813", "H -0.252 -1.384 2.822", "H 1.556 -2.312 2.133", "H 2.509 -1.987 0.954"], "intermediate 2": ["O 1.034 -0.548 1.538", "Si 2.417 0.100 0.960", "Si 2.493 0.207 -1.383", "Si 1.130 1.979 -2.102", "Si -1.082 1.654 -1.377", "Si -1.764 -0.532 -1.980", "F 3.671 -0.820 1.479", "O -2.402 -2.031 2.283", "O -1.231 0.431 2.769", "O -0.375 -2.415 0.412", "H 0.545 -1.300 1.058", "H 2.601 1.398 1.647", "H 2.025 -1.095 -1.931", "H 3.915 0.394 -1.790", "H 1.767 3.236 -1.605", "H 1.197 2.033 -3.592", "H -1.836 2.858 -1.867", "H -1.025 1.856 0.108", "H -3.269 -0.278 -1.976", "H -1.547 -0.339 -3.478", "H -2.356 -2.552 3.099", "H -2.055 -1.138 2.527", "H -1.603 1.089 2.161", "H -0.367 0.188 2.363", "H -0.768 -1.961 -0.390", "H -1.115 -2.416 1.066"], "saddle 3": ["O -1.038 -0.425 0.234", "Si -1.168 0.401 1.628", "Si 0.542 1.976 1.986", "Si 2.681 1.021 2.184", "Si 3.326 0.148 0.102", "Si 1.753 -1.517 -0.454", "F -1.092 -0.657 2.883", "O -1.501 0.873 -2.160", "O -3.270 -0.952 -3.203", "O -2.959 -2.239 -0.689", "H 0.015 -0.877 -0.062", "H -2.530 0.986 1.721", "H 0.526 2.928 0.838", "H 0.190 2.756 3.208", "H 2.606 -0.058 3.211", "H 3.612 2.059 2.719", "H 4.776 -0.218 0.176", "H 3.255 1.305 -0.844", "H 2.263 -2.672 0.378", "H 2.180 -1.941 -1.841", "H -1.315 0.439 -1.293", "H -0.644 0.899 -2.612", "H -2.647 -0.242 -2.909", "H -4.124 -0.507 -3.310", "H -2.288 -1.625 -0.316", "H -3.149 -1.861 -1.575"], "the products' complex": ["O -0.773 0.491 1.148", "Si 0.380 1.486 1.586", "Si 2.506 0.475 1.431", "Si 3.041 -0.017 -0.803", "Si 1.168 -0.926 -1.888", "Si -0.304 0.820 -2.449", "F 0.226 1.926 3.177", "O -3.246 0.857 0.391", "O -0.887 -2.076 1.644", "O -3.561 -1.922 0.766", "H -0.036 2.026 -1.626", "H 0.342 2.811 0.899", "H 2.484 -0.816 2.178", "H 3.587 1.314 2.026", "H 3.424 1.233 -1.519", "H 4.203 -0.947 -0.877", "H 1.572 -1.631 -3.136", "H 0.503 -1.924 -1.009", "H -1.729 0.433 -2.278", "H -0.094 1.191 -3.875", "H -2.275 0.781 0.660", "H -3.228 1.065 -0.555", "H -0.781 -1.090 1.457", "H -0.324 -2.513 0.987", "H -2.643 -2.095 1.072", "H -3.556 -0.954 0.592"]}, "run_times": ["search by a learned potential (OrbMol-v2) plus a model of solvation (26 atoms): 609 s on 32 vCPUs (AMD EPYC).", "convergence of saddles, with the descents to their ends, by B3LYP-D4 in C-PCM water, in PySCF, 3 runs (26 atoms): 738 to 926 s each on 8 vCPUs (AMD EPYC).", "relaxation of the lowest candidates by B3LYP-D4 in C-PCM water, in PySCF, 6 runs (16 to 26 atoms): 203 to 552 s each on 8 vCPUs (AMD EPYC, Intel Xeon).", "vibrations by B3LYP-D4 in C-PCM water, in PySCF, 9 runs (16 to 26 atoms): 179 to 1,109 s each on 16 vCPUs (AMD EPYC, Intel Xeon).", "search by a learned potential (OrbMol-v2) plus a model of solvation, 3 runs (10 to 18 atoms): 167 to 172 s each on 16 vCPUs (AMD EPYC, Intel Xeon).", "relaxation of the lowest candidates by B3LYP-D4 in C-PCM water, in PySCF, 2 runs (2 to 10 atoms): 12 to 149 s each on 4 vCPUs (AMD EPYC, Intel Xeon).", "vibrations by B3LYP-D4 in C-PCM water, in PySCF, 2 runs (2 to 10 atoms): 7 to 75 s each on 4 vCPUs (AMD EPYC, Intel Xeon).", "search by a learned potential (OrbMol-v2) plus a model of solvation (2 atoms): 11 s on 4 vCPUs (AMD EPYC).", "def2-TZVPD single points in PySCF, in four functionals in SMD water, and in ωB97M-V also in C-PCM and a vacuum, 11 runs (2 to 26 atoms): 11 to 903 s each on 4 vCPUs (AMD EPYC, Intel Xeon)."]}